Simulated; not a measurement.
{"formula": "Ba2CuGa", "space_group": "Cm", "property": "plasma frequency and Fermi velocity", "method": {"name": "r²SCAN+rVV10", "program": "The DFT code and BoltzTraP2 26.3.1", "known_error": "In our tests on 28 metals, its plasma frequencies missed the measured ones by 13% in the median and were mostly too high, most of all in the magnets Fe and FeSn, at 1.7 and 2.6 times the measured."}, "notes": ["BoltzTraP2 interpolated the bands from 1453 irreducible k-points. The sums over the Fermi surface are at 300 K, without spin–orbit coupling. The plasma frequency is Drude's, unscreened. All electrons are taken to have one mean free path λ, which isn't calculated. Correlations that make electrons heavier are left out.", "These are the figures of the magnetic order that is given, and can change much with that order."], "structure": {"cell": {"a": 7.695, "b": 4.497, "c": 9.149, "beta": 109.48}, "sites": [["Ba", "2a", 0, 0, 0], ["Ba", "2a", 0.197, 0, 0.4955], ["Cu", "2a", 0.4304, 0, 0.2476], ["Ga", "2a", 0.7641, 0, 0.2481]], "relaxed_in": "r²SCAN+rVV10", "starting_structure": "a calculated one from the Alexandria database"}, "values": {"plasma_frequency_eV": 2.29, "rms_fermi_velocity_1e5_m_per_s": 3.57, "resistivity_times_mean_free_path_1e-16_ohm_m2": 40.3, "lowest_plasma_frequency_eV": 1.05, "highest_plasma_frequency_eV": 2.82, "resistivity_times_mean_free_path_along_best_axis_1e-16_ohm_m2": 26.8, "resistivity_times_mean_free_path_along_worst_axis_1e-16_ohm_m2": 112, "spin_polarisation_of_current_percent": -8}, "ground_state": {"method": "r²SCAN+rVV10", "program": "dft", "energy_above_hull_meV_per_atom": null, "magnetic_order": "ferrimagnetic", "kind_of_order_is_decided_in_this_method": false}, "notes_on_the_results": {"notes": ["The plasma frequency is 2.82 eV along b, 2.58 along a and 1.05 normal to the ab plane, with a root mean square of 2.29.", "The resistivity times λ is 26.8 × 10⁻¹⁶ Ω m² along b, 35.4 along a and 112 normal to the ab plane, with a harmonic mean of 40.3.", "The mean plasma frequency is 1.56 eV for the majority spin and 1.68 eV for the minority spin, which add in squares. In these sums the two spins have 0.25 and 0.34 states per eV and atom, with root-mean-square velocities of 3.75 and 3.43 × 10⁵ m/s. With one relaxation time, the current's spin polarisation is 8%, in favour of the minority spin.", "The remaining notes are on the crystal's structure and ground state.", "The crystal's relaxation began in space group R3m with 4 atoms in the primitive cell, and didn't keep that symmetry.", "The magnetic order is undecided, since the lowest states are too close to rank with confidence. The spin density's absolute value adds up to 0.71 μB per formula unit, and the moments within atomic spheres, without their signs, to 0.06. Before it's relaxed, this state lies 6.6 meV per atom below the one without spin. DFT often gives a metal weak moments that the real one lacks, so this one's may not be real.", "The lowest antiferromagnetic state lies 0.4 meV per atom above this one, with the full k-points and before either is relaxed.", "The energy above the hull has no value, since the competing phases weren't searched for spins that no one atom holds, which could lower them too. The crystal's state without spin lies at least 26 meV per atom above the hull, by our list of measured and predicted phases in the same method, and perhaps much more."]}, "run_times": {"this_property": ["r²SCAN+rVV10 single point with band energies, 8 runs (8 atoms, 968 k-points, spin-polarised): from 4.3 min (bands at 550 k-points) to 19 min (bands at 727 k-points) on 16 vCPUs (Intel Xeon), summing to 55 min.", "BoltzTraP2, band interpolation and Boltzmann transport, 4 runs (8 atoms): from 7 s (10 bands, 80 irreducible k-points) to 15 s (12 bands, 1,453 irreducible k-points) on 4 vCPUs, summing to 37 s.", "Together these used 15 vCPU-hours."]}}